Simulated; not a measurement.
{"formula": "Y7Ag3", "space_group": "P6_3mc", "property": "orbital make-up of the electronic states", "method": {"name": "r²SCAN, with Löwdin's projections of the states", "program": "our DFT code", "known_error": "In our tests on 61 crystals, our DFT code and VASP agreed within 0.05 eV on a centre and 1 point on a share nine times in ten, but another choice of orbitals often changes a share by 10 to 60% of itself, and typically moves a centre by 0.1 eV, or by 0.3 for an early metal's d and 0.7 for a metal's p."}, "notes": ["Our DFT code projects the states on free atoms' orbitals, made orthogonal by Löwdin's method, and our own script averages over energy, so counts and shares are approximate.", "A shell's centre is the mean energy of the middle 80% of its filled states, over all its element's atoms, and its marks are the means around their 10% and 90% points. Its count includes its share of the bonds, so a formally empty shell has one too.", "Energies are from the Fermi level, and states are counted down to −12 eV, or −17 for Y 4d. A shell may have gaps between its marks, so its centre is a mean and needn't be a level. Weight in a distant band can pull a mark far out, and the centre too.", "Densities of states are of both spins, and are converged to about 5%, except beside narrow peaks and in dips. Those at the Fermi level are averaged over about 0.1 eV, so beside a steep edge they take in its tail.", "The rest of the states lies in shells that aren't named, such as most elements' outer s, or in no orbital, as between the atoms. Most metals' empty p shells aren't projected on, so their neighbours' counts and shares take in part of that weight.", "The d shell of Y is wide enough to take in part of the neighbours' states, so its weight in the filled states and at the Fermi level can be too high.", "The remaining notes are on the crystal's structure and ground state.", "r²SCAN can give a metal moments that are too large, or that the real one lacks, and can choose the wrong order."], "structure": {"cell": {"a": 10.147, "c": 6.456}, "sites": [["Y", "2b", "1/3", "2/3", 0], ["Y", "6c", 0.1264, 0.8736, 0.1673], ["Y", "6c", 0.4616, 0.5384, 0.4672], ["Ag", "6c", 0.1921, 0.8079, 0.7383]], "relaxed_in": "r²SCAN", "starting_structure": "a calculated one from the Alexandria database"}, "values": {"filled_shells": {"Y 4d": {"electrons_per_atom": 2.0, "centre_eV": -1.18, "lower_mark_eV": -4.0, "upper_mark_eV": -0.2}, "Ag 4d": {"electrons_per_atom": 9.7, "centre_eV": -5.46, "lower_mark_eV": -5.6, "upper_mark_eV": -5.3}}, "states_at_the_fermi_level_per_eV_per_atom": 0.85, "mean_states_per_eV_per_atom_in_ranges_from_the_fermi_level": {"−1.5 to 0 eV": 0.82, "−0.3 to 0 eV": 1.11, "0 to 0.3 eV": 0.94, "0 to 1.5 eV": 1.1}, "shares_at_the_fermi_level_percent": {"Y 4d": 80, "Ag 4d": 1, "the rest": 18}, "states_at_the_fermi_level_per_eV_per_atom_of_its_element": {"Y 4d": 0.98, "Ag 4d": 0.035}}, "ground_state": {"method": "r²SCAN", "program": "our DFT code", "energy_above_hull_meV_per_atom": 44, "magnetic_order": "ferromagnetic"}, "notes_on_the_results": {"notes": ["Within 1.5 eV of the Fermi level the density of states, per eV and atom and averaged over about 0.1 eV, is highest (1.46) at +0.55 eV. Within 1.5 eV of the Fermi level it is lowest (0.48) at −1.05 eV."]}, "run_times": {"this_property": ["Our DFT code, r²SCAN single point with density of states (20 atoms, 96 k-points, 640-point k-mesh for the density of states, spin-polarised): 9.3 min on 16 vCPUs (Intel Xeon)."]}}